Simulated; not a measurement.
{"formula": "CaMnFeAs2", "space_group": "I-4m2", "property": "magnetic moments under pressure", "method": {"name": "r²SCAN, from cells of slightly less and more volume with the shape and atoms relaxed, at 0 K", "program": "dft", "known_error": "In our tests of r²SCAN on three strongly magnetic metals, the net moment's fall with pressure was within 12% of the measured one in two of them, but three times too small in YFe₂, and in 29 crystals whose d ln m/d ln V was 1 or more, another meta-GGA found no magnetic order in half, and typically differed by a factor of two in the rest."}, "notes": ["The remaining notes are on the crystal's structure and ground state.", "r²SCAN puts the magnetic metals Cr, Fe and Co too low in energy beside many of their compounds, so one that has been made can seem unstable, most of all where that element is among its competing phases.", "r²SCAN can give a metal moments that are too large, or that the real one lacks, and can choose the wrong order."], "caution": "Some of these results are doubtful; see the notes after them.", "structure": {"cell": {"a": 3.917, "c": 12.66}, "sites": [["Ca", "2a", 0, 0, 0], ["Mn", "2c", 0, 0.5, 0.25], ["Fe", "2d", 0, 0.5, 0.75], ["As", "4e", 0, 0, 0.3693]], "relaxed_in": "r²SCAN", "starting_structure": "a calculated one from the Alexandria database"}, "values": {"log_moment_slope_with_log_volume": 0.51, "hydrostatic_bulk_modulus_GPa": 57.3}, "ground_state": {"method": "r²SCAN", "program": "dft", "energy_above_hull_meV_per_atom": 77, "magnetic_order": "antiferromagnetic"}, "notes_on_the_results": {"notes": ["With 2% less and more volume (steps of 0.02 in ln V), and the shape and atoms relaxed, in the same magnetic order, the pressure changes by +1.19 and −1.10 GPa, which is a bulk modulus of 57.3 GPa. Each 1% of volume changes a by 0.28% and c by 0.44%.", "The integral of the spin density's size, which is 1.45 μB per atom, changes by −1.05% when squeezed and by +1.00% when stretched, so d ln m/d ln V is 0.51.", "In this method a strain lowers the structure's energy, so it is mechanically unstable, and these results are for it with its symmetry kept.", "The remaining notes are on the crystal's structure and ground state.", "In its magnetic order, a distortion strains the crystal by up to 1.8% and shifts atoms by up to 0.08 Å, which is averaged out in the structure that is given.", "The ground state's bands, in r²SCAN, touch or overlap only slightly, and that functional can close a real gap."]}, "run_times": {"this_property": ["r²SCAN relaxation in a fixed cell, 6 runs (20 atoms, 240 k-points, spin-polarised): from 44 s (1 step) to 1.7 min (5 steps) on 16 vCPUs (AMD EPYC), summing to 7.5 min."]}}